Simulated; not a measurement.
{"formula": "La6Ge2Sb3Te", "space_group": "C2/m", "property": "electric field gradients and quadrupole couplings", "method": {"name": "r²SCAN+rVV10", "program": "dft", "known_error": "In our tests on 74 crystals, 83 quadrupole couplings of various elements lay typically 10% from the measured ones, and within 25% four times in five, though small ones can be far off."}, "notes": ["The gradients are for atoms at rest. Vzz is the tensor's principal value of largest size. A coupling is the size of eQVzz/h, for the isotope's tabulated quadrupole moment Q (Stone, IAEA, INDC(NDS)-0833, 2021). A site's number counts its element's sites in the structure's order.", "Spin–orbit coupling is left out, which can move the gradients at and beside Sb and Te. In our tests it moved some heavy elements' by next to nothing, and Bi's in Bi₂Se₃ by over half."], "caution": "Some of these results are doubtful; see the notes after them.", "values": {"sites": {"La1": {"Vzz_1e21_V_per_m2": 3.44, "asymmetry": 0.11, "isotope": "139La", "quadrupole_coupling_size_MHz": 17.2, "highest_NQR_line_MHz": 3.67}, "La2": {"Vzz_1e21_V_per_m2": -0.72, "asymmetry": 0.17, "isotope": "139La", "quadrupole_coupling_size_MHz": 3.56, "highest_NQR_line_MHz": 0.761}, "La3": {"Vzz_1e21_V_per_m2": -4.0, "asymmetry": 0.02, "isotope": "139La", "quadrupole_coupling_size_MHz": 19.9, "highest_NQR_line_MHz": 4.27}, "Ge": {"Vzz_1e21_V_per_m2": 1.46, "asymmetry": 0.99, "isotope": "73Ge", "quadrupole_coupling_size_MHz": 6.91, "highest_NQR_line_MHz": 1.05}, "Sb1": {"Vzz_1e21_V_per_m2": 3.53, "asymmetry": 0.41, "Vzz_axis": "towards a neighbouring La", "isotope": "121Sb", "quadrupole_coupling_size_MHz": 46.4, "highest_NQR_line_MHz": 13.5}, "Sb2": {"Vzz_1e21_V_per_m2": -2.15, "asymmetry": 0.06, "Vzz_axis": "towards a neighbouring La", "isotope": "121Sb", "quadrupole_coupling_size_MHz": 28.2, "highest_NQR_line_MHz": 8.44}, "Te": {"Vzz_1e21_V_per_m2": -1.29, "asymmetry": 0.69}}}, "structure": {"cell": {"a": 19.819, "b": 4.527, "c": 9.124, "beta": 103.19}, "sites": [["La", "4i", 0.1695, 0, 0.5954], ["La", "4i", 0.1701, 0, 0.077], ["La", "4i", 0.494, 0, 0.2417], ["Ge", "4i", 0.3337, 0, 0.1679], ["Sb", "2a", 0, 0, 0], ["Sb", "4i", 0.3373, 0, 0.6663], ["Te", "2c", 0, 0, 0.5]], "relaxed_in": "r²SCAN+rVV10", "starting_structure": "a calculated one from the Alexandria database"}, "ground_state": {"method": "r²SCAN+rVV10", "program": "dft", "energy_above_hull_meV_per_atom": 61, "magnetic_order": "none"}, "notes_on_the_results": {"notes": ["At Sb2, a coarser mesh of k-points changes the gradient by 11%.", "By Löwdin's projections, Sb1's p orbital along the axis of Vzz holds 1.28 electrons, and the two across it 1.29 each on average; Sb2's p orbital along the axis of Vzz holds 1.29 electrons, and the two across it 1.28 each on average. These counts move charge from anions to cations, so they compare only between sites with like neighbours, and to about 0.03 electron. In our tests an imbalance of under 0.2 electron followed the gradient poorly.", "At La1, La2, La3, Ge and Te, a coarser mesh of k-points may change the gradient by up to a quarter, or by 0.04 × 10²¹ V/m² where it is small.", "Where the asymmetry is near 1, Vzz's sign and axis say little."]}, "run_times": {"this_property": ["r²SCAN+rVV10 single point with electric field gradients, 2 runs (12 atoms): 23 s (240 k-points) and 40 s (576 k-points) on 16 vCPUs (AMD EPYC).", "r²SCAN+rVV10 single point (12 atoms, 240 k-points): 25 s on 16 vCPUs (AMD EPYC).", "Together these used 23 vCPU-minutes."]}}